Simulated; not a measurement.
{"formula": "Zr2NiSi", "space_group": "Amm2", "property": "plasma frequency and Fermi velocity", "method": {"name": "r²SCAN", "program": "The DFT code and BoltzTraP2 26.3.1", "known_error": "In our tests on 28 metals, its plasma frequencies missed the measured ones by 13% in the median and were mostly too high, most of all in the magnets Fe and FeSn, at 1.7 and 2.6 times the measured."}, "notes": ["BoltzTraP2 interpolated the bands from 475 irreducible k-points. The sums over the Fermi surface are at 300 K, without spin–orbit coupling. The plasma frequency is Drude's, unscreened. All electrons are taken to have one mean free path λ, which isn't calculated. Correlations that make electrons heavier are left out.", "These are the figures of the magnetic order that is given, and can change much with that order."], "caution": "The crystal's structure or ground state is in some doubt; see the notes after the results.", "values": {"plasma_frequency_eV": 3.48, "rms_fermi_velocity_1e5_m_per_s": 2.84, "resistivity_times_mean_free_path_1e-16_ohm_m2": 12.4, "lowest_plasma_frequency_eV": 2.88, "highest_plasma_frequency_eV": 4.02, "resistivity_times_mean_free_path_along_best_axis_1e-16_ohm_m2": 9.39, "resistivity_times_mean_free_path_along_worst_axis_1e-16_ohm_m2": 16.8, "spin_polarisation_of_current_percent": 6}, "structure": {"cell": {"a": 3.759, "b": 3.72, "c": 9.984}, "sites": [["Zr", "2a", 0, 0, 0], ["Zr", "2b", 0.5, 0, 0.2902], ["Ni", "2a", 0, 0, 0.7185], ["Si", "2b", 0.5, 0, 0.5743]], "relaxed_in": "r²SCAN", "starting_structure": "a calculated one from the Alexandria database"}, "ground_state": {"method": "r²SCAN", "program": "dft", "energy_above_hull_meV_per_atom": 57, "magnetic_order": "ferromagnetic", "kind_of_order_is_decided_in_this_method": false}, "notes_on_the_results": {"notes": ["The plasma frequency is 4.02 eV along a, 3.45 along b and 2.88 along c, with a root mean square of 3.48.", "The resistivity times λ is 9.39 × 10⁻¹⁶ Ω m² along a, 13.3 along b and 16.8 along c, with a harmonic mean of 12.4.", "The mean plasma frequency is 2.53 eV for the majority spin and 2.39 eV for the minority spin, which add in squares. In these sums the two spins have 0.47 and 0.53 states per eV and atom, with root-mean-square velocities of 3.02 and 2.67 × 10⁵ m/s. With one relaxation time, the current's spin polarisation is 6%, in favour of the majority spin.", "The remaining notes are on the crystal's structure and ground state.", "Another structure of this formula, one from Alexandria in space group P2_1/m, lies 10 meV per atom below the crystal.", "The magnetic order is undecided, since the lowest states are too close to rank with confidence. DFT often gives a metal weak moments that the real one lacks, so this one's may not be real."]}, "run_times": {"this_property": ["r²SCAN single point with band energies, 3 runs (4 atoms, 3,240 k-points, spin-polarised): from 13 s (bands at 192 k-points) to 15 s (bands at 475 k-points) on 16 vCPUs (AMD EPYC), summing to 42 s.", "BoltzTraP2, band interpolation and Boltzmann transport, 2 runs (4 atoms, 8 bands): 7 s (192 irreducible k-points) and 8 s (475 irreducible k-points) on 4 vCPUs (Intel Xeon).", "Together these used 12 vCPU-minutes."]}}